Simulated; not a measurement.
{"title": "Infrared bands before and after a step. First ligand exchange, on amorphous SiO₂ with 4.1 OH per nm²: SiMe₃Cl binds at O–H and loses Cl as HCl", "sort": "first ligand exchange", "process": "Steps of this sort occur in an inhibitor's adsorption for area-selective deposition. These molecules and this surface are one of many combinations that were calculated for comparison, and need not be a working process.", "equation": "O–H* + SiMe₃Cl → O–SiMe₃* + HCl", "notation": "A star marks what is bound to the surface. Me is methyl.", "surface": "amorphous SiO₂ with 4.1 OH per nm²", "molecules": ["SiMe₃Cl, chlorotrimethylsilane", "HCl, hydrogen chloride"], "series": [{"series": "on several surfaces: SiMe₃Cl binds at X–H and loses Cl as HCl", "what_changes": "the surface", "here": "amorphous SiO₂ with 4.1 OH per nm²"}, {"series": "on amorphous SiO₂ with 4.1 OH per nm²: SiMe₃L binds at O–H and loses L as HL", "what_changes": "the ligand L", "here": "Cl"}, {"series": "on amorphous SiO₂ with 4.1 OH per nm²: a precursor of Si binds at O–H and loses Cl as HCl", "what_changes": "the rest of the precursor", "here": "SiMe₃Cl"}, {"series": "on amorphous SiO₂ with 4.1 OH per nm²: SiMe₃Cl binds at O–H and loses L as HL", "what_changes": "which ligand L reacts", "here": "Cl"}], "method": {"structures": "The slab was cut from a glass that the learned potential PET-MAD-S 1.6 quenched from the melt, and that r²SCAN+rVV10 relaxed to zero stress. Its lower part is held, and the cut bonds there are capped with H or OH. That potential chose which silanols to condense, and annealed the top, and r²SCAN+rVV10 then chose among several forms. This is one patch of 1.5 nm² of one glass, whose sites differ from each other and from other patches'. It has strained small rings, and hollows about 5 Å deep. A learned potential (or in a few steps a rule) proposed the step's product, and r²SCAN+rVV10 in our DFT code relaxed it and the surface before the step. Lower forms may exist. The periodic cell is 12.05 by 12.04 Å at 91°, with about 10 Å of vacuum along z. For this record each method relaxed all but the 34 held atoms again, in that same cell, by our quasi-Newton optimiser on VASP's forces, to 0.015 eV/Å unless a doubt says otherwise.", "dft": "Plane-wave PAW DFT in VASP 6.6.1, with a cutoff of 520 eV, the Γ point alone, Gaussian smearing of 0.01 eV, a dipole correction, and no spin unless a note says so. A value is r²SCAN+rVV10's unless it names another method.", "vibrations": "Each method's force constants are from central differences of its forces, at ±0.03 Å, or ±0.015 Å for an H on C, N, O, F or another H. Only the atoms whose positions are listed move: the added and the reacting groups, some other groups whose bond to H the step stretches, shortens or turns, and some of the atoms that hold them. The others are held in place, and atoms that a translation of the slab relates share their constants.", "bands": "A band gathers nearby modes with one assignment, and gives their summed intensity and their mean wavenumber, weighted by the intensities of r²SCAN+rVV10's modes. Another method's modes, and those with every moving H replaced by D, are matched by overlap, and left out where that is poor. Modes under 300 cm⁻¹ aren't given, nor the slab's own, nor most that are dark because like groups move out of phase. A band's coupling is the kinetic energy that the held neighbours would have as free masses, as a share of its own. It's stated from 4%, where the band is less sure, and the band is left out from 8%, or from 30% for a ligand's own motion. Some that are given still lie among the slab's own phonons, and would mix with them.", "assignments": "Our code makes the assignments, by each bond's share of the potential energy and the bends' kinetic energies. Shares are rough for bends, and for bonds in a ring or a bridge, so a name with a share under half is unsure too. “On” lists a group's bonded neighbours, and a dash says nothing of a bond's order. Symmetric and antisymmetric compare a bridge's bonds to like atoms, and otherwise the like bonds of the atom that is named first. A skeletal bend changes the directions of the named atom's bonds to heavy atoms. Its share is scaled down above 1100 cm⁻¹, where such motion is mostly recoil. A group is called hydrogen-bonded if its H points towards a C, N, O or F within 2.2 Å, and weakly so within 2.6 Å. Those limits are 2.3 and 2.9 Å for a heavier chalcogen or halogen, and 1.8 and 2.05 Å for a hydride. A force constant is the Cartesian one between the bond's two atoms, along the bond, and not a valence one.", "intensities": "An intensity is the usual double-harmonic one, per mole of cells, for only the named directions of the field. The normal one is from the slope of the whole cell's dipole, so it includes the slab's screening, and is that for a field in the vacuum. That slope is found from the forces in fields of ±0.1 V/Å in PBEsol, and otherwise from the displacements. The in-plane one sums both directions, from PBEsol's Born charges by perturbation theory, with no dipole correction. These are rough on so few k-points, and what their sum misses zero by is taken off the slab's own heavy atoms. ", "anharmonicity": "“With anharmonicity” is an estimate for stretches of H, which takes each bond as a Morse oscillator whose exponent is from DFT's forces at ±0.06 Å, with one exponent for all of a carbon's H. It's rough for hydrogen-bonded groups."}, "known_errors": ["Against 27 measured bands of groups on oxides and nitrides, mostly as powders or films, r²SCAN+rVV10's wavenumbers (with anharmonicity for stretches of H, and otherwise harmonic) are a median 1.5% off, or 27 cm⁻¹, with 11 too high. 25 are within 6%, and the worst is 9% off. Of 24 differences of 20 cm⁻¹ or more between like bands, 19 have the right sign, and their median error is 60%. 2 more measured bands couldn't be matched with a calculated one. 1 hadn't finished, and couldn't turn the verdict. That missed our marks, which were a median of 2.5%, nine in ten within 6%, four signs in five, and differences to 50%.", "Intensities weren't checked on surfaces. In 21 measured bands of 8 small gases, r²SCAN+rVV10's are a median 18% off, and lie between 0.7 and 1.6 times the measured ones, which are themselves unsure by 10 to 20%.", "On 10 structures, letting one more shell of atoms move moved the bands above 1200 cm⁻¹ by a median of under 0.1% (at most 0.9%), and moved or split the lower ones by a median 0.7% (at most 7.4%). The former's intensities of over 10 km/mol changed by a median of under 1% (at most 87%).", "On 10 structures, a cutoff of 800 eV with finer grids (or on a metal a finer k-mesh and semicore shells) moved the bands above 1200 cm⁻¹ by a median 0.4% (at most 0.9%), and moved or split the lower ones by a median 0.2% (at most 2.1%). The former's intensities of over 10 km/mol changed by a median 3% (at most 25%).", "Wavenumbers are unscaled, and are for this one structure at rest, with its periodic images moving in phase. Overtones, Fermi resonances, line widths, temperature, other conformers and sites, and coupling to groups that are held are all left out."], "before_the_step": {"moving_atoms": "Si₄H₅O₅", "modes_given": "15 of 42", "bands": [{"assignment": "O–H stretch of OH on Si", "at": "O92 O98", "modes": 2, "harmonic_per_cm": {"r²SCAN+rVV10": 3847, "rev-vdW-DF2": 3718, "PBEsol": 3741}, "range_per_cm": [3844, 3850], "with_anharmonicity_per_cm": 3662, "harmonic_with_D_per_cm": 2801, "bond_Å": {"r²SCAN+rVV10": 0.96, "rev-vdW-DF2": 0.97, "PBEsol": 0.97}, "force_constant_eV_per_Å2": 50.7}, {"assignment": "O–H stretch of hydrogen-bonded OH on Si", "at": "O94", "modes": 1, "harmonic_per_cm": {"r²SCAN+rVV10": 3676, "rev-vdW-DF2": 3518, "PBEsol": 3471}, "with_anharmonicity_per_cm": 3467, "harmonic_with_D_per_cm": 2680, "bond_Å": {"r²SCAN+rVV10": 0.968, "rev-vdW-DF2": 0.98, "PBEsol": 0.984}, "force_constant_eV_per_Å2": 46.8, "hydrogen_bond": "2.03 Å from H to O"}, {"assignment": "O–H stretch of hydrogen-bonded OH on Si", "at": "O100", "modes": 1, "harmonic_per_cm": {"r²SCAN+rVV10": 3609, "rev-vdW-DF2": 3444, "PBEsol": 3334}, "with_anharmonicity_per_cm": 3395, "harmonic_with_D_per_cm": 2627, "normal_intensity_km_per_mol": {"r²SCAN+rVV10": 0.2, "rev-vdW-DF2": 0.0, "PBEsol": 1.3}, "bond_Å": {"r²SCAN+rVV10": 0.972, "rev-vdW-DF2": 0.985, "PBEsol": 0.994}, "force_constant_eV_per_Å2": 44.3, "hydrogen_bond": "1.89 Å from H to O"}, {"assignment": "O–H stretch of hydrogen-bonded OH on Si", "at": "O96", "modes": 1, "harmonic_per_cm": {"r²SCAN+rVV10": 3512, "rev-vdW-DF2": 3372, "PBEsol": 3268}, "with_anharmonicity_per_cm": 3273, "harmonic_with_D_per_cm": 2563, "bond_Å": {"r²SCAN+rVV10": 0.974, "rev-vdW-DF2": 0.986, "PBEsol": 0.993}, "force_constant_eV_per_Å2": 42.7, "hydrogen_bond": "1.70 Å from H to O"}, {"assignment": "bend of OH on Si", "at": "O100", "share_percent": 73, "modes": 1, "harmonic_per_cm": {"r²SCAN+rVV10": 1084, "rev-vdW-DF2": 1077, "PBEsol": 1120}}, {"assignment": "antisymmetric Si–O stretch of OH on Si", "at": "O94 O96", "share_percent": 64, "mixed_with": "bend of OH on Si (19%)", "modes": 1, "harmonic_per_cm": {"r²SCAN+rVV10": 1026, "rev-vdW-DF2": 1006, "PBEsol": 1019}, "harmonic_with_D_per_cm": 1006, "bond_Å": {"r²SCAN+rVV10": 1.611, "rev-vdW-DF2": 1.624, "PBEsol": 1.62}, "force_constant_eV_per_Å2": 28.9}, {"assignment": "Si–O stretch of OH on Si", "at": "O92 O98 O100", "share_percent": 73, "modes": 3, "harmonic_per_cm": {"r²SCAN+rVV10": 955, "rev-vdW-DF2": 926, "PBEsol": 941}, "range_per_cm": [933, 978], "by_field_per_cm": {"normal": 965, "in_plane": 946}, "harmonic_with_D_per_cm": 946, "bond_Å": {"r²SCAN+rVV10": 1.618, "rev-vdW-DF2": 1.632, "PBEsol": 1.627}, "force_constant_eV_per_Å2": 28.5}, {"assignment": "bend of OH on Si", "at": "O92 O94 O96 O98", "share_percent": 67, "modes": 4, "harmonic_per_cm": {"r²SCAN+rVV10": 872, "rev-vdW-DF2": 857, "PBEsol": 854}, "range_per_cm": [848, 919]}], "strongest_left_out_for_their_coupling": ["torsion of OH on Si", "skeletal bend at Si on four O"]}, "after_the_step": {"moving_atoms": "Si₅C₃H₁₃O₅", "modes_given": "40 of 78", "bands": [{"assignment": "O–H stretch of weakly hydrogen-bonded OH on Si", "at": "O100", "modes": 1, "harmonic_per_cm": {"r²SCAN+rVV10": 3780, "rev-vdW-DF2": 3648, "PBEsol": 3579}, "with_anharmonicity_per_cm": 3585, "harmonic_with_D_per_cm": 2753, "bond_Å": {"r²SCAN+rVV10": 0.962, "rev-vdW-DF2": 0.973, "PBEsol": 0.978}, "force_constant_eV_per_Å2": 48.8, "hydrogen_bond": "2.39 Å from H to C"}, {"assignment": "O–H stretch of hydrogen-bonded OH on Si", "at": "O94 O96", "modes": 2, "harmonic_per_cm": {"r²SCAN+rVV10": 3595, "rev-vdW-DF2": 3440, "PBEsol": 3354}, "range_per_cm": [3586, 3606], "by_field_per_cm": {"normal": 3587, "in_plane": 3595}, "with_anharmonicity_per_cm": 3376, "harmonic_with_D_per_cm": 2619, "bond_Å": {"r²SCAN+rVV10": 0.972, "rev-vdW-DF2": 0.985, "PBEsol": 0.991}, "force_constant_eV_per_Å2": 44.6, "hydrogen_bond": "1.90 Å from H to O"}, {"assignment": "O–H stretch of hydrogen-bonded OH on Si", "at": "O98", "modes": 1, "harmonic_per_cm": {"r²SCAN+rVV10": 3427, "rev-vdW-DF2": 3284, "PBEsol": 3144}, "with_anharmonicity_per_cm": 3176, "harmonic_with_D_per_cm": 2499, "normal_intensity_km_per_mol": {"r²SCAN+rVV10": 0.1, "rev-vdW-DF2": 0.0, "PBEsol": 0.1}, "bond_Å": {"r²SCAN+rVV10": 0.979, "rev-vdW-DF2": 0.992, "PBEsol": 1.001}, "force_constant_eV_per_Å2": 40.7, "hydrogen_bond": "1.68 Å from H to O"}, {"assignment": "antisymmetric C–H stretch of CH₃ on Si", "at": "C103 C107 C111", "modes": 6, "harmonic_per_cm": {"r²SCAN+rVV10": 3096, "rev-vdW-DF2": 3009, "PBEsol": 3035}, "range_per_cm": [3078, 3105], "with_anharmonicity_per_cm": 2969, "harmonic_with_D_per_cm": 2289, "normal_intensity_km_per_mol": {"r²SCAN+rVV10": 13, "rev-vdW-DF2": 11, "PBEsol": 5.1}, "in_plane_intensity_km_per_mol": {"PBEsol": 17}, "bond_Å": {"r²SCAN+rVV10": 1.095, "rev-vdW-DF2": 1.103, "PBEsol": 1.104}, "force_constant_eV_per_Å2": 30.0}, {"assignment": "symmetric C–H stretch of CH₃ on Si", "at": "C103 C107 C111", "modes": 3, "harmonic_per_cm": {"r²SCAN+rVV10": 2996, "rev-vdW-DF2": 2919, "PBEsol": 2926}, "range_per_cm": [2994, 3018], "with_anharmonicity_per_cm": 2869, "harmonic_with_D_per_cm": 2154, "normal_intensity_km_per_mol": {"r²SCAN+rVV10": 1.0, "rev-vdW-DF2": 0.9, "PBEsol": 1.3}, "in_plane_intensity_km_per_mol": {"PBEsol": 28}, "bond_Å": {"r²SCAN+rVV10": 1.095, "rev-vdW-DF2": 1.103, "PBEsol": 1.104}, "force_constant_eV_per_Å2": 29.9}, {"assignment": "antisymmetric deformation of CH₃ on Si", "at": "C103 C107 C111", "modes": 6, "harmonic_per_cm": {"r²SCAN+rVV10": 1457, "rev-vdW-DF2": 1415, "PBEsol": 1395}, "range_per_cm": [1432, 1471], "by_field_per_cm": {"normal": 1452, "in_plane": 1459}, "harmonic_with_D_per_cm": 1051, "normal_intensity_km_per_mol": {"r²SCAN+rVV10": 6.4, "rev-vdW-DF2": 6.2, "PBEsol": 8.6}, "in_plane_intensity_km_per_mol": {"PBEsol": 25}}, {"assignment": "umbrella of CH₃ on Si", "at": "C103 C107 C111", "modes": 3, "harmonic_per_cm": {"r²SCAN+rVV10": 1267, "rev-vdW-DF2": 1238, "PBEsol": 1211}, "range_per_cm": [1258, 1280], "by_field_per_cm": {"normal": 1272, "in_plane": 1266}, "harmonic_with_D_per_cm": 1008, "normal_intensity_km_per_mol": {"r²SCAN+rVV10": 32, "rev-vdW-DF2": 25, "PBEsol": 48}, "in_plane_intensity_km_per_mol": {"PBEsol": 230}}, {"assignment": "bend of OH on Si", "at": "O96", "modes": 1, "harmonic_per_cm": {"r²SCAN+rVV10": 1161, "rev-vdW-DF2": 1150, "PBEsol": 1189}, "harmonic_with_D_per_cm": 840}, {"assignment": "antisymmetric Si–O stretch of O on two Si", "at": "O92", "modes": 1, "harmonic_per_cm": {"r²SCAN+rVV10": 1129, "rev-vdW-DF2": 1096, "PBEsol": 1111}, "harmonic_with_D_per_cm": 1129, "bond_Å": {"r²SCAN+rVV10": 1.616, "rev-vdW-DF2": 1.627, "PBEsol": 1.624}, "force_constant_eV_per_Å2": 27.0}, {"assignment": "antisymmetric Si–O stretch of OH on Si", "at": "O94", "share_percent": 54, "mixed_with": "bend of OH on Si (21%)", "modes": 1, "harmonic_per_cm": {"r²SCAN+rVV10": 1041, "rev-vdW-DF2": 1018, "PBEsol": 1033}, "harmonic_with_D_per_cm": 1002, "bond_Å": {"r²SCAN+rVV10": 1.605, "rev-vdW-DF2": 1.617, "PBEsol": 1.613}, "force_constant_eV_per_Å2": 30.2}, {"assignment": "Si–O stretch of OH on Si", "at": "O98", "share_percent": 50, "mixed_with": "bend of OH on Si (30%); motion of the slab's own bonds (16%)", "modes": 1, "harmonic_per_cm": {"r²SCAN+rVV10": 993, "rev-vdW-DF2": 968, "PBEsol": 984}, "bond_Å": {"r²SCAN+rVV10": 1.595, "rev-vdW-DF2": 1.607, "PBEsol": 1.603}, "force_constant_eV_per_Å2": 31.9}, {"assignment": "Si–O stretch of OH on Si", "at": "O100", "share_percent": 38, "mixed_with": "symmetric Si–O stretch of OH on Si (24%); motion of the slab's own bonds (19%)", "modes": 1, "harmonic_per_cm": {"r²SCAN+rVV10": 945, "rev-vdW-DF2": 922, "PBEsol": 930}, "bond_Å": {"r²SCAN+rVV10": 1.631, "rev-vdW-DF2": 1.646, "PBEsol": 1.642}, "force_constant_eV_per_Å2": 26.0}, {"assignment": "bend of OH on Si", "at": "O94 O100", "share_percent": 41, "mixed_with": "Si–O stretch of OH on Si (18%)", "modes": 2, "harmonic_per_cm": {"r²SCAN+rVV10": 914, "rev-vdW-DF2": 896, "PBEsol": 911}, "range_per_cm": [894, 925], "by_field_per_cm": {"normal": 895, "in_plane": 916}}, {"assignment": "symmetric Si–O stretch of OH on Si", "at": "O96", "share_percent": 64, "modes": 1, "harmonic_per_cm": {"r²SCAN+rVV10": 905, "rev-vdW-DF2": 880, "PBEsol": 877}, "bond_Å": {"r²SCAN+rVV10": 1.623, "rev-vdW-DF2": 1.636, "PBEsol": 1.635}, "force_constant_eV_per_Å2": 26.7}, {"assignment": "rock of CH₃ on Si", "at": "C103 C107 C111", "share_percent": 65, "modes": 3, "harmonic_per_cm": {"r²SCAN+rVV10": 853, "rev-vdW-DF2": 833, "PBEsol": 825}, "range_per_cm": [838, 881], "harmonic_with_D_per_cm": 753}, {"assignment": "rock of CH₃ on Si", "at": "C103 C107 C111", "share_percent": 63, "mixed_with": "antisymmetric Si–C stretch of CH₃ on Si (22%)", "modes": 2, "harmonic_per_cm": {"r²SCAN+rVV10": 763, "rev-vdW-DF2": 744, "PBEsol": 734}, "range_per_cm": [761, 769], "harmonic_with_D_per_cm": 619}, {"assignment": "torsion of OH on Si", "at": "O98", "share_percent": 44, "mixed_with": "motion of the slab's own bonds (21%)", "coupling_percent": 7, "modes": 1, "harmonic_per_cm": {"r²SCAN+rVV10": 753, "rev-vdW-DF2": 745, "PBEsol": 802}, "normal_intensity_km_per_mol": {"r²SCAN+rVV10": 0.0, "rev-vdW-DF2": 5.7, "PBEsol": 3.4}}, {"assignment": "antisymmetric Si–C stretch of CH₃ on Si", "at": "C107 C111", "share_percent": 40, "mixed_with": "rock of CH₃ on Si (31%); motion of the slab's own bonds (15%)", "coupling_percent": 8, "modes": 2, "harmonic_per_cm": {"r²SCAN+rVV10": 691, "rev-vdW-DF2": 671, "PBEsol": 668}, "harmonic_with_D_per_cm": 560, "bond_Å": {"r²SCAN+rVV10": 1.863, "rev-vdW-DF2": 1.874, "PBEsol": 1.869}, "force_constant_eV_per_Å2": 15.1}, {"assignment": "rock of CH₃ on Si", "at": "C103 C107 C111", "share_percent": 64, "mixed_with": "motion of the slab's own bonds (22%)", "coupling_percent": 14, "modes": 1, "harmonic_per_cm": {"r²SCAN+rVV10": 658, "rev-vdW-DF2": 646, "PBEsol": 625}, "harmonic_with_D_per_cm": 496}], "strongest_left_out_for_their_coupling": ["torsion of OH on Si", "Si–C stretch of CH₃ on Si", "skeletal bend at Si on four O", "skeletal bend at Si on three C and O"]}, "difference_spectrum": {"about": "r²SCAN+rVV10's harmonic spectrum of the moving groups alone, after the step less before, for a field along the normal, with Gaussian lines 20 cm⁻¹ wide at half height. These are its largest peaks above 1110 cm⁻¹ that come from the bands given, each as the km/mol of one line of the same height. A band that only shifts makes a loss beside a gain, though one of the two can be too low or too weak to be listed. Gases aren't included. Nor are any groups that were held, whose intensities can change by as much or more, as an adsorbate screens or turns them.", "peaks": [{"per_cm": 3849, "mostly": "O–H stretch of OH on Si"}, {"per_cm": 3780, "mostly": "O–H stretch of weakly hydrogen-bonded OH on Si"}, {"per_cm": 3676, "mostly": "O–H stretch of hydrogen-bonded OH on Si"}, {"per_cm": 3586, "mostly": "O–H stretch of hydrogen-bonded OH on Si"}, {"per_cm": 3512, "mostly": "O–H stretch of hydrogen-bonded OH on Si"}, {"per_cm": 3098, "gain": 11, "mostly": "antisymmetric C–H stretch of CH₃ on Si"}, {"per_cm": 1446, "gain": 4.4, "mostly": "antisymmetric deformation of CH₃ on Si"}, {"per_cm": 1279, "gain": 21, "mostly": "umbrella of CH₃ on Si"}, {"per_cm": 1161, "mostly": "bend of OH on Si"}, {"per_cm": 1129, "mostly": "antisymmetric Si–O stretch of O on two Si"}], "held_groups": "By PBEsol's forces in fields of ±0.1 V/Å, and with each bond as a local mode, the held bonds' stretches' summed normal intensity goes from 22 to 5 km/mol for 1 O–H."}, "run_times": ["r²SCAN+rVV10 relaxation in VASP, after a rough warm-up in PBEsol, 2 runs (101 to 113 atoms): 2,185 to 2,494 s each on 32 vCPUs (AMD EPYC, Intel Xeon).", "r²SCAN+rVV10 force constants and dipole derivatives by finite differences in VASP, after a rough warm-up in PBEsol, 17 runs (101 to 113 atoms): 1,078 to 6,123 s each on 32 vCPUs (AMD EPYC, Intel Xeon).", "rev-vdW-DF2 relaxation in VASP, after a rough warm-up in PBEsol, 2 runs (101 to 113 atoms): 1,673 to 2,636 s each on 16 vCPUs (AMD EPYC).", "rev-vdW-DF2 force constants and dipole derivatives by finite differences in VASP, after a rough warm-up in PBEsol, 14 runs (101 to 113 atoms): 746 to 5,746 s each on 16 vCPUs (AMD EPYC, Intel Xeon).", "PBEsol relaxation in VASP, after a rough warm-up in PBEsol, 2 runs (101 to 113 atoms): 934 to 1,852 s each on 16 vCPUs (AMD EPYC, Intel Xeon).", "PBEsol force constants and dipole derivatives by finite differences in VASP, after a rough warm-up in PBEsol, 14 runs (101 to 113 atoms): 364 to 2,924 s each on 16 vCPUs (AMD EPYC, Intel Xeon).", "PBEsol Born charges by perturbation theory in VASP, after a rough warm-up in PBEsol, 2 runs (101 to 113 atoms): 3,439 to 5,166 s each on 16 vCPUs (AMD EPYC).", "PBEsol forces in two fields along the normal in VASP, after a rough warm-up in PBEsol, 2 runs (101 to 113 atoms): 217 to 282 s each on 16 vCPUs (Intel Xeon)."]}